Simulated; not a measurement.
{"formula": "Ba4PdIn3", "space_group": "Pmm2", "property": "electric field gradients and quadrupole couplings", "method": {"name": "r²SCAN", "program": "our DFT code", "known_error": "In our tests on 74 crystals, none a known magnet or with a U, 83 quadrupole couplings lay typically 10% from the measured ones, but small ones can be far off, and in four salts with nearly degenerate d orbitals Fe's Mössbauer splittings were mostly 1.6 to 3 times too large."}, "notes": ["The gradients are for atoms at rest. Vzz is the tensor's principal value of largest size. A coupling is the size of eQVzz/h, for the isotope's tabulated quadrupole moment Q (Stone, IAEA, INDC(NDS)-0833, 2021). A site's number counts its element's sites in the structure's order.", "Spin–orbit coupling is left out, which can move the gradients at and beside In. In our tests it moved some heavy elements' by next to nothing, and Bi's in Bi₂Se₃ by over half.", "The gradient at Pd is what is left of large parts that cancel. In our repeats of gradients over 0.3 × 10²¹ V/m² that passed our other checks, our DFT code's and VASP's sizes differed by over a quarter at 3 of 36 sites of Pd and 12 of 55 of Pt.", "The gradients are those of the magnetic state, whose order, uneven filling of the orbitals or slight distortion can give a site a gradient or an asymmetry that the structure's symmetry forbids. Where it makes a site's atoms differ, the largest is given. An NQR line leaves out the hyperfine field of that order, which would split it."], "caution": "Some of these results are doubtful; see the notes after them.", "structure": {"cell": {"a": 5.182, "b": 4.874, "c": 12.389}, "sites": [["Ba", "1a", 0, 0, 0], ["Ba", "1b", 0, 0.5, 0.3007], ["Ba", "1c", 0.5, 0, 0.5283], ["Ba", "1d", 0.5, 0.5, 0.7991], ["Pd", "1a", 0, 0, 0.7135], ["In", "1b", 0, 0.5, 0.6098], ["In", "1c", 0.5, 0, 0.2209], ["In", "1d", 0.5, 0.5, 0.0884]], "relaxed_in": "r²SCAN", "starting_structure": "a calculated one from the Alexandria database"}, "values": {"sites": {"Ba1": {"Vzz_1e21_V_per_m2": 3.19, "asymmetry": 0.09, "isotope": "137Ba", "quadrupole_coupling_size_MHz": 18.2, "highest_NQR_line_MHz": 9.11}, "Ba2": {"Vzz_1e21_V_per_m2": 2.05, "asymmetry": 0.89, "isotope": "137Ba", "quadrupole_coupling_size_MHz": 11.7, "highest_NQR_line_MHz": 6.58}, "Ba3": {"Vzz_1e21_V_per_m2": -4.18, "asymmetry": 0.48, "isotope": "137Ba", "quadrupole_coupling_size_MHz": 23.9, "highest_NQR_line_MHz": 12.4}, "Ba4": {"Vzz_1e21_V_per_m2": 9.25, "asymmetry": 0.42, "isotope": "137Ba", "quadrupole_coupling_size_MHz": 52.8, "highest_NQR_line_MHz": 27.1}, "Pd": {"Vzz_1e21_V_per_m2": -7.67, "asymmetry": 0.16, "isotope": "105Pd", "quadrupole_coupling_size_MHz": 122, "highest_NQR_line_MHz": 36.5}, "In1": {"Vzz_1e21_V_per_m2": 2.96, "asymmetry": 0.24, "Vzz_axis": "along a", "isotope": "115In", "quadrupole_coupling_size_MHz": 55.3, "highest_NQR_line_MHz": 9.18}, "In2": {"Vzz_1e21_V_per_m2": -4.29, "asymmetry": 0.27, "Vzz_axis": "along b", "isotope": "115In", "quadrupole_coupling_size_MHz": 80.1, "highest_NQR_line_MHz": 13.3}, "In3": {"Vzz_1e21_V_per_m2": -2.83, "asymmetry": 0.39, "Vzz_axis": "along b", "isotope": "115In", "quadrupole_coupling_size_MHz": 52.7, "highest_NQR_line_MHz": 8.68}}}, "ground_state": {"method": "r²SCAN", "program": "our DFT code", "energy_above_hull_meV_per_atom": 50, "magnetic_order": "ferromagnetic", "kind_of_order_is_decided_in_this_method": false}, "notes_on_the_results": {"notes": ["By Löwdin's projections, In1's p orbital along the axis of Vzz holds 0.75 electrons, and the two across it 0.78 each on average; In2's p orbital along the axis of Vzz holds 0.73 electrons, and the two across it 0.77 each on average; In3's p orbital along the axis of Vzz holds 0.74 electrons, and the two across it 0.78 each on average. These counts move charge from anions to cations, so they compare only between sites with like neighbours, and to about 0.03 electron. In our tests an imbalance of under 0.2 electron followed the gradient poorly.", "At Ba1, Ba2, Ba3, Ba4 and Pd, a coarser mesh of k-points may change the gradient by up to a quarter, or by 0.04 × 10²¹ V/m² where it is small.", "Where the asymmetry is near 1, Vzz's sign and axis say little.", "The remaining notes are on the crystal's structure and ground state.", "The magnetic order is undecided, since no order with opposed spins was tried. DFT often gives a metal weak moments that the real one lacks, so this one's may not be real."]}, "run_times": {"this_property": ["Our DFT code, r²SCAN single point with electric field gradients, 2 runs (8 atoms, spin-polarised): 2.3 min (648 k-points) and 3.5 min (1,300 k-points) on 16 vCPUs (AMD EPYC).", "Our DFT code, r²SCAN single point (8 atoms, 288 k-points, spin-polarised): 85 s on 16 vCPUs (AMD EPYC).", "Together these used 1.9 vCPU-hours."]}}